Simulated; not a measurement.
{"formula": "La3Fe2Al3", "space_group": "C2/m", "property": "magnetocrystalline anisotropy and orbital moments", "method": {"name": "r²SCAN with spin–orbit coupling, in the projected form, by second variation, summed by tetrahedra", "program": "dft", "known_error": "On 20 ferromagnetic metals in our tests, given their measured structures and orders, it had the measured easy direction for 16 and the anisotropy constant within a factor of two for 10, but another order can reverse its sign. r²SCAN has no unique form for spins that can tilt. On 60 random magnets with small cells, in the DFT code but with smearing, older PAW data and coarser k-meshes, the spin–orbit part in its multicollinear form, which we trust less, differed from the projected form's by a median of 21%, and had the other sign for 6. In the projected form, second variation came within 10% of self-consistent runs for 56 of the 58 of those that had both."}, "notes": ["These values belong to the calculated collinear order, which may well not be the real one, and another order would have others.", "The anisotropy field is 2K/M, the magnetic hardness is √(K/μ₀M²), and the bound on the energy product is for a coercivity as large as that field.", "The anisotropy is for 0 K, and includes the dipolar energy. We haven't tested the orbital moments against measurements.", "An element's sites are numbered as they come in the structure.", "The remaining notes are on the crystal's structure and ground state.", "r²SCAN puts the magnetic metals Cr, Fe and Co too low in energy beside many of their compounds, so one that has been made can seem unstable, most of all where that element is among its competing phases.", "r²SCAN can give a metal moments that are too large, or that the real one lacks, and can choose the wrong order."], "values": {"anisotropy_constant_MJ_per_m3": 0.56, "anisotropy_energy_meV_per_magnetic_atom": 0.33, "easy_axis": "[0.07 0 1]", "hard_axis": "b", "direction_is_clear_of_the_k_point_error": true, "anisotropy_field_T": 6.3, "magnetic_hardness_parameter": 3.72, "bound_on_the_energy_product_kJ_per_m3": 10, "spin_magnetisation_T": 0.23, "orbital_moments_μB": {"spins along [0.07 0 1]": {"La1": -0.009, "La2": -0.008, "Fe": 0.051, "Al2": -0.005}, "spins along [2 0 −1]": {"La1": -0.001, "La2": -0.01, "Fe": 0.042, "Al2": -0.001}}}, "structure": {"cell": {"a": 17.03, "b": 4.291, "c": 5.171, "beta": 95.78}, "sites": [["La", "2a", 0, 0, 0], ["La", "4i", 0.1568, 0, 0.5553], ["Fe", "4i", 0.2205, 0, 0.0646], ["Al", "2d", 0, 0.5, 0.5], ["Al", "4i", 0.3594, 0, 0.9539]], "relaxed_in": "r²SCAN", "starting_structure": "a guess, made by putting other elements into a known structure and scaling its cell"}, "ground_state": {"method": "r²SCAN", "program": "dft", "energy_above_hull_meV_per_atom": 142, "magnetic_order": "ferromagnetic"}, "notes_on_the_results": {"notes": ["Spin–orbit coupling is added to the collinear state by second variation. In r²SCAN the spin moments within atomic spheres are La1 −0.07, La2 −0.09, Fe 2.30, Al2 −0.03 μB.", "The easiest direction is [0.07 0 1]. Spins along [2 0 −1] cost 0.331 meV per magnetic atom more, and along b, the hardest, 0.382. The barrier between the first two is K = 0.56 MJ/m³, to within about 0.02 from the k-points and how they are summed.", "In meV per magnetic atom, the energy along [2 0 −1] less that along [0.07 0 1] is made of +0.337 from spin–orbit coupling in second variation with smearing, −0.002 from removing the smearing and −0.003 from the dipolar fields between the atoms (without a sample's shape). Half the change in each element's spin–orbit energy is La +0.166, Fe +0.166, Al +0.000. That splits what two elements cause together equally between them, and would add up to the first part if second order were exact.", "Orbital moments are means over a site's atoms, projected on orthogonalised (Löwdin) atomic orbitals, in second variation, and positive where parallel to the atom's spin.", "The dipolar part is summed over the spin density of the run without spin–orbit coupling. It leaves out each atom's field on itself, taking an atom to be all the points that lie nearest to it. With touching spheres as the atoms, it would be −0.006 meV per magnetic atom, in place of −0.003.", "In its projected form, r²SCAN sees the spin density only along the direction that is being tested, so a tilt of the spins away from that direction has no exchange field.", "The finest k-mesh has 1,944 points. The directions' energies are summed on it by tetrahedra, which have no smearing but converge more slowly with the k-mesh. The density, the spin and orbital moments and the elements' shares have a Gaussian smearing of 0.1 eV. The PAW data and the cutoff, of 561 eV, are the defaults of the DFT code."]}, "run_times": {"this_property": ["r²SCAN single point (8 atoms, 243 k-points, spin-polarised): 34 s on 4 vCPUs (Intel Xeon).", "NumPy and SciPy, dipolar sum over the spin density: 4 s on 4 vCPUs (Intel Xeon).", "r²SCAN single point with force-theorem magnetic anisotropy, continued from the converged state (8 atoms, 243 k-points, 1,944-point k-mesh for the non-self-consistent bands, spin-polarised): 6.2 min on 4 vCPUs (Intel Xeon).", "Together these used 27 vCPU-minutes."]}}